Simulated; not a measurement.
{"material": "amorphous Sn₀.₉Si₀.₁O₂ on 4H-SiC", "family": "amorphous insulators on GaN and silicon carbide", "design": {"channel": "4H-SiC", "host": "Sn", "guest": "Si", "share": 0.1, "nitrogen": 0}, "what": "one periodic stack of amorphous Sn₀.₉Si₀.₁O₂ and 4H-SiC(0001), with two interfaces", "formula": "Sn31C120H24O80Si123", "method": "Quenched from the melt with the learned potential PET-MAD, and partly relaxed in r²SCAN with the channel's inner planes held. The barriers use this stack's line-up, HSE06 edges for the channel, and dielectric-dependent PBE0 edges for the vibrating glass. The channel is two mirrored halves, whose backs are capped with hydrogen and face each other across a gap.", "check_against_measurements": {"summary": "Barriers for holes were compared with 18 photoemission values from three groups, mostly of simple oxides on GaN. A change of insulator within one group's values was 0.63 eV off, against 1.03 eV for predicting no change, but among the metal oxides alone it was hardly better than predicting no change. Barriers for electrons failed the same check (1.6 eV off, no better than no change), and oxynitrides, the interface's own dipole and the other properties are unchecked.", "properties": {"barrier for holes": {"bar": "missed, with an error in a change of 0.63 eV, where 0.5 was allowed and predicting no change gives 1.03", "least_change_taken_as_resolved": "0.65 eV"}}, "failed": {"barrier for electrons": "an error in a change of 1.63 eV, against a bar of 0.50 and 1.60 for predicting no change"}}, "known_limit": "Against 12 measured cases on GaN and SiC, ten of this method's conduction edges were within about 0.8 eV, as often high as low. MgO's was about 3 eV too low, and that of an oxide of Al and Ti 1.5 eV too high. So a change in the barrier for electrons between insulators was no better than predicting none.", "caveats": ["By our own rule, a cell is partly crystallised if its cations' strongest Bragg peak is over half a perfect crystal's. Glassy ones have 0.15 to 0.4 of it, and some lie between.", "The hybrid's gaps of these glasses can miss those of real films by about 2 eV either way. Silica's is 9.9 eV against a measured 8.9 (Afanas'ev and Stesmans, 2000), and MgO's barriers on GaN are 2.3 eV for holes and 0.1 for electrons, against a measured 1.2 and 2.8 (Supardan and colleagues, 2019)."], "quench_ps": 14.1, "partly_crystallised": false, "strongest_bragg_peak_of_the_cations": 0.221, "barriers_ev": {"electrons": -2.2, "holes": 2.534}, "r2scan_gap_at_one_k_point_ev": 0.282, "largest_force_left_ev_angstrom": 0.043, "structure_from_learned_potential": {"lattice_angstrom": [[9.228, 5.328, 0.0], [-9.228, 5.328, 0.0], [0.0, 0.0, 45.587]], "sites_fractional": [["Si", 0.9981, 0.5026, 0.6009], ["Si", 0.167, 0.8354, 0.6003], ["Si", 0.9984, 0.0006, 0.6007], ["Si", 0.1671, 0.3328, 0.6008], ["Si", 0.3306, 0.6655, 0.6], ["Si", 0.3316, 0.1638, 0.6017], ["Si", 0.499, 0.5032, 0.6012], ["Si", 0.6678, 0.8336, 0.6014], ["Si", 0.4979, 0.0022, 0.6024], ["Si", 0.6674, 0.3319, 0.6015], ["Si", 0.8297, 0.6635, 0.6007], ["Si", 0.8311, 0.1648, 0.6039], ["C", 0.1653, 0.6674, 0.5868], ["C", 0.3327, 0.0009, 0.5868], ["C", 0.1673, 0.167, 0.5871], ["C", 0.3321, 0.4997, 0.5868], ["C", 0.4988, 0.834, 0.5883], ["C", 0.4988, 0.3334, 0.5888], ["C", 0.6656, 0.6661, 0.5868], ["C", 0.8325, 0.0017, 0.5874], ["C", 0.6666, 0.1655, 0.5879], ["C", 0.8318, 0.4991, 0.5867], ["C", 0.9976, 0.8319, 0.5876], ["C", 0.9988, 0.3335, 0.5889], ["Si", 0.1663, 0.6667, 0.5457], ["Si", 0.3335, 0.0005, 0.5459], ["Si", 0.167, 0.1667, 0.5459], ["Si", 0.3332, 0.4999, 0.5457], ["Si", 0.5, 0.8339, 0.5465], ["Si", 0.4997, 0.3332, 0.5466], ["Si", 0.6665, 0.6665, 0.5459], ["Si", 0.833, 0.0007, 0.5463], ["Si", 0.6669, 0.1662, 0.5466], ["Si", 0.8329, 0.4997, 0.5458], ["Si", 0.9993, 0.8329, 0.5461], ["Si", 0.9992, 0.3329, 0.5467], ["C", 0.1667, 0.5, 0.5322], ["C", 0.3333, 0.8333, 0.5322], ["C", 0.1667, 1.0, 0.5322], ["C", 0.3333, 0.3333, 0.5322], ["C", 0.5, 0.6667, 0.5322], ["C", 0.5, 0.1667, 0.5322], ["C", 0.6667, 0.5, 0.5322], ["C", 0.8333, 0.8333, 0.5322], ["C", 0.6667, 1.0, 0.5322], ["C", 0.8333, 0.3333, 0.5322], ["C", 0.0, 0.6667, 0.5322], ["C", 0.0, 0.1667, 0.5322], ["Si", 0.1667, 0.5, 0.4907], ["Si", 0.3333, 0.8333, 0.4907], ["Si", 0.1667, 1.0, 0.4907], ["Si", 0.3333, 0.3333, 0.4907], ["Si", 0.5, 0.6667, 0.4907], ["Si", 0.5, 0.1667, 0.4907], ["Si", 0.6667, 0.5, 0.4907], ["Si", 0.8333, 0.8333, 0.4907], ["Si", 0.6667, 1.0, 0.4907], ["Si", 0.8333, 0.3333, 0.4907], ["Si", 0.0, 0.6667, 0.4907], ["Si", 0.0, 0.1667, 0.4907], ["C", 0.1667, 0.6667, 0.4768], ["C", 0.3333, 0.0, 0.4768], ["C", 0.1667, 0.1667, 0.4768], ["C", 0.3333, 0.5, 0.4768], ["C", 0.5, 0.8333, 0.4768], ["C", 0.5, 0.3333, 0.4768], ["C", 0.6667, 0.6667, 0.4768], ["C", 0.8333, 0.0, 0.4768], ["C", 0.6667, 0.1667, 0.4768], ["C", 0.8333, 0.5, 0.4768], ["C", 0.0, 0.8333, 0.4768], ["C", 0.0, 0.3333, 0.4768], ["Si", 0.1667, 0.6667, 0.4354], ["Si", 0.3333, 0.0, 0.4354], ["Si", 0.1667, 0.1667, 0.4354], ["Si", 0.3333, 0.5, 0.4354], ["Si", 0.5, 0.8333, 0.4354], ["Si", 0.5, 0.3333, 0.4354], ["Si", 0.6667, 0.6667, 0.4354], ["Si", 0.8333, 0.0, 0.4354], ["Si", 0.6667, 0.1667, 0.4354], ["Si", 0.8333, 0.5, 0.4354], ["Si", 0.0, 0.8333, 0.4354], ["Si", 0.0, 0.3333, 0.4354], ["C", 1.0, 0.5, 0.4218], ["C", 0.1667, 0.8333, 0.4218], ["C", 0.0, 0.0, 0.4218], ["C", 0.1667, 0.3333, 0.4218], ["C", 0.3333, 0.6667, 0.4218], ["C", 0.3333, 0.1667, 0.4218], ["C", 0.5, 0.5, 0.4218], ["C", 0.6667, 0.8333, 0.4218], ["C", 0.5, 1.0, 0.4218], ["C", 0.6667, 0.3333, 0.4218], ["C", 0.8333, 0.6667, 0.4218], ["C", 0.8333, 0.1667, 0.4218], ["Si", 1.0, 0.5, 0.3802], ["Si", 0.1667, 0.8333, 0.3802], ["Si", 0.0, 0.0, 0.3802], ["Si", 0.1667, 0.3333, 0.3802], ["Si", 0.3333, 0.6667, 0.3802], ["Si", 0.3333, 0.1667, 0.3802], ["Si", 0.5, 0.5, 0.3802], ["Si", 0.6667, 0.8333, 0.3802], ["Si", 0.5, 1.0, 0.3802], ["Si", 0.6667, 0.3333, 0.3802], ["Si", 0.8333, 0.6667, 0.3802], ["Si", 0.8333, 0.1667, 0.3802], ["C", 0.1667, 0.6667, 0.3664], ["C", 0.3333, 0.0, 0.3664], ["C", 0.1667, 0.1667, 0.3664], ["C", 0.3333, 0.5, 0.3664], ["C", 0.5, 0.8333, 0.3664], ["C", 0.5, 0.3333, 0.3664], ["C", 0.6667, 0.6667, 0.3664], ["C", 0.8333, 0.0, 0.3664], ["C", 0.6667, 0.1667, 0.3664], ["C", 0.8333, 0.5, 0.3664], ["C", 0.0, 0.8333, 0.3664], ["C", 0.0, 0.3333, 0.3664], ["H", 0.1667, 0.6667, 0.3429], ["H", 0.3333, 0.0, 0.3429], ["H", 0.1667, 0.1667, 0.3429], ["H", 0.3333, 0.5, 0.3429], ["H", 0.5, 0.8333, 0.3429], ["H", 0.5, 0.3333, 0.3429], ["H", 0.6667, 0.6667, 0.3429], ["H", 0.8333, 0.0, 0.3429], ["H", 0.6667, 0.1667, 0.3429], ["H", 0.8333, 0.5, 0.3429], ["H", 0.0, 0.8333, 0.3429], ["H", 0.0, 0.3333, 0.3429], ["Si", 0.0009, 0.5028, 0.0004], ["Si", 0.1681, 0.8378, 0.9988], ["Si", 0.9982, 0.0007, 0.9988], ["Si", 0.166, 0.3375, 0.9989], ["Si", 0.3354, 0.6719, 0.0009], ["Si", 0.3328, 0.1688, 0.9971], ["Si", 0.5011, 0.5036, 0.9991], ["Si", 0.6649, 0.8366, 0.0002], ["Si", 0.5045, 0.0058, 0.0015], ["Si", 0.6685, 0.3376, 0.9986], ["Si", 0.8338, 0.6722, 0.9996], ["Si", 0.8343, 0.1728, 0.998], ["C", 0.167, 0.6704, 0.0136], ["C", 0.3336, 0.0036, 0.0132], ["C", 0.1669, 0.1697, 0.0123], ["C", 0.3344, 0.5034, 0.0134], ["C", 0.4998, 0.8363, 0.0149], ["C", 0.4998, 0.3351, 0.0122], ["C", 0.6671, 0.6695, 0.014], ["C", 0.8331, 0.0049, 0.0128], ["C", 0.6701, 0.1732, 0.014], ["C", 0.8343, 0.5046, 0.0132], ["C", 0.0015, 0.8357, 0.0135], ["C", 0.0001, 0.3363, 0.0139], ["Si", 0.1665, 0.6674, 0.0551], ["Si", 0.3329, 0.0009, 0.0547], ["Si", 0.1669, 0.1672, 0.0542], ["Si", 0.3335, 0.5004, 0.0549], ["Si", 0.5, 0.8336, 0.0556], ["Si", 0.4996, 0.3331, 0.0542], ["Si", 0.6668, 0.667, 0.055], ["Si", 0.8335, 0.0014, 0.0545], ["Si", 0.6678, 0.1682, 0.0549], ["Si", 0.8333, 0.5007, 0.0548], ["Si", 0.0004, 0.8336, 0.0548], ["Si", 0.9998, 0.3333, 0.0549], ["C", 0.1667, 0.5, 0.0689], ["C", 0.3333, 0.8333, 0.0689], ["C", 0.1667, 1.0, 0.0689], ["C", 0.3333, 0.3333, 0.0689], ["C", 0.5, 0.6667, 0.0689], ["C", 0.5, 0.1667, 0.0689], ["C", 0.6667, 0.5, 0.0689], ["C", 0.8333, 0.8333, 0.0689], ["C", 0.6667, 1.0, 0.0689], ["C", 0.8333, 0.3333, 0.0689], ["C", 0.0, 0.6667, 0.0689], ["C", 0.0, 0.1667, 0.0689], ["Si", 0.1667, 0.5, 0.1105], ["Si", 0.3333, 0.8333, 0.1105], ["Si", 0.1667, 1.0, 0.1105], ["Si", 0.3333, 0.3333, 0.1105], ["Si", 0.5, 0.6667, 0.1105], ["Si", 0.5, 0.1667, 0.1105], ["Si", 0.6667, 0.5, 0.1105], ["Si", 0.8333, 0.8333, 0.1105], ["Si", 0.6667, 1.0, 0.1105], ["Si", 0.8333, 0.3333, 0.1105], ["Si", 0.0, 0.6667, 0.1105], ["Si", 0.0, 0.1667, 0.1105], ["C", 0.1667, 0.6667, 0.1243], ["C", 0.3333, 0.0, 0.1243], ["C", 0.1667, 0.1667, 0.1243], ["C", 0.3333, 0.5, 0.1243], ["C", 0.5, 0.8333, 0.1243], ["C", 0.5, 0.3333, 0.1243], ["C", 0.6667, 0.6667, 0.1243], ["C", 0.8333, 0.0, 0.1243], ["C", 0.6667, 0.1667, 0.1243], ["C", 0.8333, 0.5, 0.1243], ["C", 0.0, 0.8333, 0.1243], ["C", 0.0, 0.3333, 0.1243], ["Si", 0.1667, 0.6667, 0.1657], ["Si", 0.3333, 0.0, 0.1657], ["Si", 0.1667, 0.1667, 0.1657], ["Si", 0.3333, 0.5, 0.1657], ["Si", 0.5, 0.8333, 0.1657], ["Si", 0.5, 0.3333, 0.1657], ["Si", 0.6667, 0.6667, 0.1657], ["Si", 0.8333, 0.0, 0.1657], ["Si", 0.6667, 0.1667, 0.1657], ["Si", 0.8333, 0.5, 0.1657], ["Si", 0.0, 0.8333, 0.1657], ["Si", 0.0, 0.3333, 0.1657], ["C", 1.0, 0.5, 0.1794], ["C", 0.1667, 0.8333, 0.1794], ["C", 0.0, 0.0, 0.1794], ["C", 0.1667, 0.3333, 0.1794], ["C", 0.3333, 0.6667, 0.1794], ["C", 0.3333, 0.1667, 0.1794], ["C", 0.5, 0.5, 0.1794], ["C", 0.6667, 0.8333, 0.1794], ["C", 0.5, 1.0, 0.1794], ["C", 0.6667, 0.3333, 0.1794], ["C", 0.8333, 0.6667, 0.1794], ["C", 0.8333, 0.1667, 0.1794], ["Si", 1.0, 0.5, 0.2209], ["Si", 0.1667, 0.8333, 0.2209], ["Si", 0.0, 0.0, 0.2209], ["Si", 0.1667, 0.3333, 0.2209], ["Si", 0.3333, 0.6667, 0.2209], ["Si", 0.3333, 0.1667, 0.2209], ["Si", 0.5, 0.5, 0.2209], ["Si", 0.6667, 0.8333, 0.2209], ["Si", 0.5, 1.0, 0.2209], ["Si", 0.6667, 0.3333, 0.2209], ["Si", 0.8333, 0.6667, 0.2209], ["Si", 0.8333, 0.1667, 0.2209], ["C", 0.1667, 0.6667, 0.2348], ["C", 0.3333, 0.0, 0.2348], ["C", 0.1667, 0.1667, 0.2348], ["C", 0.3333, 0.5, 0.2348], ["C", 0.5, 0.8333, 0.2348], ["C", 0.5, 0.3333, 0.2348], ["C", 0.6667, 0.6667, 0.2348], ["C", 0.8333, 0.0, 0.2348], ["C", 0.6667, 0.1667, 0.2348], ["C", 0.8333, 0.5, 0.2348], ["C", 0.0, 0.8333, 0.2348], ["C", 0.0, 0.3333, 0.2348], ["H", 0.1667, 0.6667, 0.2582], ["H", 0.3333, 0.0, 0.2582], ["H", 0.1667, 0.1667, 0.2582], ["H", 0.3333, 0.5, 0.2582], ["H", 0.5, 0.8333, 0.2582], ["H", 0.5, 0.3333, 0.2582], ["H", 0.6667, 0.6667, 0.2582], ["H", 0.8333, 0.0, 0.2582], ["H", 0.6667, 0.1667, 0.2582], ["H", 0.8333, 0.5, 0.2582], ["H", 0.0, 0.8333, 0.2582], ["H", 0.0, 0.3333, 0.2582], ["O", 0.3091, 0.4922, 0.9115], ["Sn", 0.6275, 0.2903, 0.7889], ["Sn", 0.5314, 0.8122, 0.7171], ["O", 0.7009, 0.2742, 0.9018], ["Sn", 0.3361, 0.4838, 0.7634], ["O", 0.276, 0.3607, 0.8081], ["O", 0.6796, 0.3483, 0.9629], ["O", 0.69, 0.8163, 0.7418], ["O", 0.4987, 0.6744, 0.6835], ["O", 0.3778, 0.9041, 0.7956], ["O", 0.4663, 0.9755, 0.8508], ["O", 0.7542, 0.5048, 0.7954], ["O", 0.9055, 0.526, 0.8517], ["O", 0.1467, 0.0407, 0.915], ["O", 0.3212, 0.1483, 0.6383], ["O", 0.9902, 0.6458, 0.6878], ["Sn", 0.7195, 0.3421, 0.8624], ["O", 0.3275, 0.8368, 0.6879], ["Sn", 0.8902, 0.6716, 0.8202], ["O", 0.2455, 0.5714, 0.793], ["O", 0.9893, 0.986, 0.9639], ["O", 0.1472, 0.4112, 0.738], ["O", 0.9465, 0.6809, 0.9104], ["Sn", 0.3782, 0.8731, 0.9391], ["Sn", 0.3465, 0.5507, 0.8301], ["O", 0.1708, 0.5286, 0.6858], ["O", 0.0026, 0.4999, 0.9639], ["Sn", 0.0544, 0.6223, 0.8846], ["Sn", 0.8174, 0.147, 0.6829], ["O", 0.8374, 0.6473, 0.7342], ["O", 0.858, 0.1583, 0.7277], ["Sn", 0.6767, 0.6023, 0.7618], ["O", 0.6769, 0.1545, 0.7694], ["O", 0.5134, 0.5777, 0.7897], ["Sn", 0.2377, 0.7364, 0.7739], ["O", 0.8459, 0.8448, 0.6865], ["Sn", 0.7093, 0.7963, 0.8751], ["O", 0.5786, 0.5813, 0.9004], ["Sn", 0.6554, 0.6777, 0.9412], ["O", 0.5757, 0.3786, 0.8454], ["Sn", 0.6494, 0.0121, 0.8314], ["O", 0.386, 0.036, 0.9165], ["O", 0.905, 0.3991, 0.7563], ["O", 0.1733, 0.8422, 0.9622], ["Sn", 0.4734, 0.348, 0.7154], ["O", 0.3312, 0.1667, 0.9614], ["Sn", 0.381, 0.0286, 0.6711], ["O", 0.2252, 0.6971, 0.9142], ["Sn", 0.9787, 0.8213, 0.7132], ["O", 0.9956, 0.5234, 0.6369], ["O", 0.8363, 0.169, 0.6395], ["Sn", 0.0041, 0.8581, 0.934], ["O", 0.004, 0.0075, 0.6358], ["O", 0.4268, 0.1748, 0.8021], ["O", 0.5059, 0.51, 0.9633], ["O", 0.0, 0.9839, 0.7432], ["Si", 0.8417, 0.2274, 0.7587], ["O", 0.6766, 0.8312, 0.6363], ["O", 0.8305, 0.6848, 0.9632], ["O", 0.1134, 0.7045, 0.7394], ["Sn", 0.378, 0.7878, 0.8759], ["Sn", 0.0283, 0.5047, 0.7214], ["O", 0.8382, 0.1881, 0.9623], ["Sn", 0.8086, 0.4778, 0.665], ["O", 0.4928, 0.0115, 0.6375], ["O", 0.1784, 0.8413, 0.6361], ["O", 0.8618, 0.357, 0.6913], ["O", 0.2876, 0.2734, 0.7451], ["Sn", 0.1698, 0.6886, 0.6626], ["O", 0.5183, 0.0103, 0.9665], ["Sn", 0.8238, 0.3348, 0.9377], ["O", 0.648, 0.8274, 0.965], ["Sn", 0.3662, 0.27, 0.8326], ["O", 0.2144, 0.074, 0.8428], ["O", 0.3952, 0.2891, 0.9084], ["O", 0.4958, 0.5237, 0.6371], ["O", 0.0971, 0.7655, 0.8061], ["O", 0.597, 0.3775, 0.7516], ["Si", 0.3133, 0.132, 0.9258], ["O", 0.6667, 0.9172, 0.7975], ["O", 0.7186, 0.2277, 0.8268], ["O", 0.3157, 0.3272, 0.685], ["Sn", 0.2743, 0.9391, 0.8285], ["O", 0.8347, 0.7727, 0.7883], ["Sn", 0.6821, 0.692, 0.6647], ["O", 0.0004, 0.4311, 0.9094], ["O", 0.653, 0.5033, 0.6848], ["O", 0.4976, 0.5377, 0.7317], ["O", 0.6224, 0.9879, 0.692], ["O", 0.6757, 0.3313, 0.6368], ["Sn", 0.1532, 0.1413, 0.663], ["O", 0.5085, 0.844, 0.9096], ["O", 0.0219, 0.1741, 0.6892], ["O", 0.1662, 0.3504, 0.9636], ["Sn", 0.0798, 0.1958, 0.7334], ["O", 0.1999, 0.8167, 0.866], ["O", 0.2264, 0.596, 0.8577], ["Sn", 0.8278, 0.942, 0.773], ["O", 0.1691, 0.9927, 0.6894], ["O", 0.8138, 0.6455, 0.6369], ["Si", 0.409, 0.4391, 0.8974], ["O", 0.9414, 0.1669, 0.7763], ["O", 0.3076, 0.6454, 0.6361], ["Sn", 0.1764, 0.5072, 0.9385], ["O", 0.3645, 0.4175, 0.8621], ["O", 0.3297, 0.6797, 0.9645], ["O", 0.835, 0.7514, 0.8522], ["O", 0.8041, 0.8316, 0.9147], ["O", 0.4951, 0.192, 0.6969], ["O", 0.1821, 0.3301, 0.637], ["Sn", 0.326, 0.5, 0.6649], ["O", 0.3732, 0.7051, 0.7451], ["O", 0.5147, 0.7328, 0.8508], ["O", 0.7626, 0.996, 0.8632]]}, "structure_after_r2scan": {"lattice_angstrom": [[9.228, 5.328, 0.0], [-9.228, 5.328, 0.0], [0.0, 0.0, 45.587]], "sites_fractional": [["Si", 0.9989, 0.5006, 0.6007], ["Si", 0.1685, 0.8342, 0.6005], ["Si", 0.9981, 0.9981, 0.6007], ["Si", 0.1675, 0.3307, 0.6005], ["Si", 0.3315, 0.6636, 0.6], ["Si", 0.3326, 0.1621, 0.6012], ["Si", 0.4997, 0.5008, 0.6008], ["Si", 0.6677, 0.8319, 0.6014], ["Si", 0.4993, 0.0001, 0.6021], ["Si", 0.6679, 0.33, 0.6015], ["Si", 0.831, 0.662, 0.6005], ["Si", 0.8318, 0.1632, 0.6037], ["C", 0.1661, 0.666, 0.5871], ["C", 0.3337, 0.9993, 0.5869], ["C", 0.1672, 0.1648, 0.5873], ["C", 0.3326, 0.4979, 0.5869], ["C", 0.4992, 0.832, 0.5883], ["C", 0.4995, 0.3318, 0.5888], ["C", 0.6665, 0.6648, 0.587], ["C", 0.8326, 0.9998, 0.5876], ["C", 0.6673, 0.1641, 0.588], ["C", 0.8325, 0.4974, 0.5869], ["C", 0.9988, 0.8305, 0.5879], ["C", 0.9995, 0.3321, 0.589], ["Si", 0.1665, 0.6666, 0.5457], ["Si", 0.3336, 0.0, 0.5458], ["Si", 0.1669, 0.1663, 0.5458], ["Si", 0.3333, 0.4996, 0.5456], ["Si", 0.5, 0.8335, 0.5464], ["Si", 0.4999, 0.3329, 0.5464], ["Si", 0.6667, 0.6663, 0.5458], ["Si", 0.8329, 0.0003, 0.5463], ["Si", 0.667, 0.1659, 0.5464], ["Si", 0.833, 0.4993, 0.5457], ["Si", 0.9995, 0.8326, 0.5461], ["Si", 0.9993, 0.3326, 0.5465], ["C", 0.1667, 0.5, 0.5322], ["C", 0.3333, 0.8333, 0.5322], ["C", 0.1667, 1.0, 0.5322], ["C", 0.3333, 0.3333, 0.5322], ["C", 0.5, 0.6667, 0.5322], ["C", 0.5, 0.1667, 0.5322], ["C", 0.6667, 0.5, 0.5322], ["C", 0.8333, 0.8333, 0.5322], ["C", 0.6667, 1.0, 0.5322], ["C", 0.8333, 0.3333, 0.5322], ["C", 0.0, 0.6667, 0.5322], ["C", 0.0, 0.1667, 0.5322], ["Si", 0.1667, 0.5, 0.4907], ["Si", 0.3333, 0.8333, 0.4907], ["Si", 0.1667, 1.0, 0.4907], ["Si", 0.3333, 0.3333, 0.4907], ["Si", 0.5, 0.6667, 0.4907], ["Si", 0.5, 0.1667, 0.4907], ["Si", 0.6667, 0.5, 0.4907], ["Si", 0.8333, 0.8333, 0.4907], ["Si", 0.6667, 1.0, 0.4907], ["Si", 0.8333, 0.3333, 0.4907], ["Si", 0.0, 0.6667, 0.4907], ["Si", 0.0, 0.1667, 0.4907], ["C", 0.1667, 0.6667, 0.4768], ["C", 0.3333, 0.0, 0.4768], ["C", 0.1667, 0.1667, 0.4768], ["C", 0.3333, 0.5, 0.4768], ["C", 0.5, 0.8333, 0.4768], ["C", 0.5, 0.3333, 0.4768], ["C", 0.6667, 0.6667, 0.4768], ["C", 0.8333, 0.0, 0.4768], ["C", 0.6667, 0.1667, 0.4768], ["C", 0.8333, 0.5, 0.4768], ["C", 0.0, 0.8333, 0.4768], ["C", 0.0, 0.3333, 0.4768], ["Si", 0.1667, 0.6667, 0.4354], ["Si", 0.3333, 0.0, 0.4354], ["Si", 0.1667, 0.1667, 0.4354], ["Si", 0.3333, 0.5, 0.4354], ["Si", 0.5, 0.8333, 0.4354], ["Si", 0.5, 0.3333, 0.4354], ["Si", 0.6667, 0.6667, 0.4354], ["Si", 0.8333, 0.0, 0.4354], ["Si", 0.6667, 0.1667, 0.4354], ["Si", 0.8333, 0.5, 0.4354], ["Si", 0.0, 0.8333, 0.4354], ["Si", 0.0, 0.3333, 0.4354], ["C", 1.0, 0.5, 0.4218], ["C", 0.1667, 0.8333, 0.4218], ["C", 0.0, 0.0, 0.4218], ["C", 0.1667, 0.3333, 0.4218], ["C", 0.3333, 0.6667, 0.4218], ["C", 0.3333, 0.1667, 0.4218], ["C", 0.5, 0.5, 0.4218], ["C", 0.6667, 0.8333, 0.4218], ["C", 0.5, 1.0, 0.4218], ["C", 0.6667, 0.3333, 0.4218], ["C", 0.8333, 0.6667, 0.4218], ["C", 0.8333, 0.1667, 0.4218], ["Si", 1.0, 0.5, 0.3802], ["Si", 0.1667, 0.8333, 0.3802], ["Si", 0.0, 0.0, 0.3802], ["Si", 0.1667, 0.3333, 0.3802], ["Si", 0.3333, 0.6667, 0.3802], ["Si", 0.3333, 0.1667, 0.3802], ["Si", 0.5, 0.5, 0.3802], ["Si", 0.6667, 0.8333, 0.3802], ["Si", 0.5, 1.0, 0.3802], ["Si", 0.6667, 0.3333, 0.3802], ["Si", 0.8333, 0.6667, 0.3802], ["Si", 0.8333, 0.1667, 0.3802], ["C", 0.1667, 0.6667, 0.3664], ["C", 0.3333, 0.0, 0.3664], ["C", 0.1667, 0.1667, 0.3664], ["C", 0.3333, 0.5, 0.3664], ["C", 0.5, 0.8333, 0.3664], ["C", 0.5, 0.3333, 0.3664], ["C", 0.6667, 0.6667, 0.3664], ["C", 0.8333, 0.0, 0.3664], ["C", 0.6667, 0.1667, 0.3664], ["C", 0.8333, 0.5, 0.3664], ["C", 0.0, 0.8333, 0.3664], ["C", 0.0, 0.3333, 0.3664], ["H", 0.1667, 0.6667, 0.3429], ["H", 0.3333, 0.0, 0.3429], ["H", 0.1667, 0.1667, 0.3429], ["H", 0.3333, 0.5, 0.3429], ["H", 0.5, 0.8333, 0.3429], ["H", 0.5, 0.3333, 0.3429], ["H", 0.6667, 0.6667, 0.3429], ["H", 0.8333, 0.0, 0.3429], ["H", 0.6667, 0.1667, 0.3429], ["H", 0.8333, 0.5, 0.3429], ["H", 0.0, 0.8333, 0.3429], ["H", 0.0, 0.3333, 0.3429], ["Si", 0.0004, 0.5005, 0.0009], ["Si", 0.1673, 0.8351, 0.9994], ["Si", 0.9972, 0.9984, 0.9992], ["Si", 0.1653, 0.3346, 0.9995], ["Si", 0.3345, 0.6694, 0.0015], ["Si", 0.332, 0.1657, 0.9977], ["Si", 0.4998, 0.5008, 0.9995], ["Si", 0.6638, 0.8344, 0.0005], ["Si", 0.5034, 0.0035, 0.0019], ["Si", 0.6678, 0.3355, 0.999], ["Si", 0.8333, 0.6696, 0.0004], ["Si", 0.8334, 0.1696, 0.9988], ["C", 0.1664, 0.6682, 0.0137], ["C", 0.333, 0.0013, 0.0133], ["C", 0.1663, 0.1671, 0.0123], ["C", 0.3336, 0.5011, 0.0135], ["C", 0.4992, 0.8344, 0.015], ["C", 0.4988, 0.3328, 0.0122], ["C", 0.6663, 0.6673, 0.014], ["C", 0.8323, 0.0021, 0.013], ["C", 0.669, 0.171, 0.014], ["C", 0.8339, 0.5025, 0.0133], ["C", 0.0009, 0.8337, 0.0136], ["C", 0.9997, 0.3341, 0.014], ["Si", 0.1664, 0.667, 0.0553], ["Si", 0.3328, 0.0004, 0.0549], ["Si", 0.1666, 0.1667, 0.0544], ["Si", 0.3335, 0.5, 0.055], ["Si", 0.4998, 0.8332, 0.0557], ["Si", 0.4995, 0.3327, 0.0544], ["Si", 0.6666, 0.6666, 0.0552], ["Si", 0.8332, 0.0008, 0.0547], ["Si", 0.6675, 0.1678, 0.0551], ["Si", 0.8333, 0.5003, 0.055], ["Si", 0.0004, 0.8333, 0.055], ["Si", 0.9997, 0.3329, 0.0551], ["C", 0.1667, 0.5, 0.0689], ["C", 0.3333, 0.8333, 0.0689], ["C", 0.1667, 1.0, 0.0689], ["C", 0.3333, 0.3333, 0.0689], ["C", 0.5, 0.6667, 0.0689], ["C", 0.5, 0.1667, 0.0689], ["C", 0.6667, 0.5, 0.0689], ["C", 0.8333, 0.8333, 0.0689], ["C", 0.6667, 1.0, 0.0689], ["C", 0.8333, 0.3333, 0.0689], ["C", 0.0, 0.6667, 0.0689], ["C", 0.0, 0.1667, 0.0689], ["Si", 0.1667, 0.5, 0.1105], ["Si", 0.3333, 0.8333, 0.1105], ["Si", 0.1667, 1.0, 0.1105], ["Si", 0.3333, 0.3333, 0.1105], ["Si", 0.5, 0.6667, 0.1105], ["Si", 0.5, 0.1667, 0.1105], ["Si", 0.6667, 0.5, 0.1105], ["Si", 0.8333, 0.8333, 0.1105], ["Si", 0.6667, 1.0, 0.1105], ["Si", 0.8333, 0.3333, 0.1105], ["Si", 0.0, 0.6667, 0.1105], ["Si", 0.0, 0.1667, 0.1105], ["C", 0.1667, 0.6667, 0.1243], ["C", 0.3333, 0.0, 0.1243], ["C", 0.1667, 0.1667, 0.1243], ["C", 0.3333, 0.5, 0.1243], ["C", 0.5, 0.8333, 0.1243], ["C", 0.5, 0.3333, 0.1243], ["C", 0.6667, 0.6667, 0.1243], ["C", 0.8333, 0.0, 0.1243], ["C", 0.6667, 0.1667, 0.1243], ["C", 0.8333, 0.5, 0.1243], ["C", 0.0, 0.8333, 0.1243], ["C", 0.0, 0.3333, 0.1243], ["Si", 0.1667, 0.6667, 0.1657], ["Si", 0.3333, 0.0, 0.1657], ["Si", 0.1667, 0.1667, 0.1657], ["Si", 0.3333, 0.5, 0.1657], ["Si", 0.5, 0.8333, 0.1657], ["Si", 0.5, 0.3333, 0.1657], ["Si", 0.6667, 0.6667, 0.1657], ["Si", 0.8333, 0.0, 0.1657], ["Si", 0.6667, 0.1667, 0.1657], ["Si", 0.8333, 0.5, 0.1657], ["Si", 0.0, 0.8333, 0.1657], ["Si", 0.0, 0.3333, 0.1657], ["C", 1.0, 0.5, 0.1794], ["C", 0.1667, 0.8333, 0.1794], ["C", 0.0, 0.0, 0.1794], ["C", 0.1667, 0.3333, 0.1794], ["C", 0.3333, 0.6667, 0.1794], ["C", 0.3333, 0.1667, 0.1794], ["C", 0.5, 0.5, 0.1794], ["C", 0.6667, 0.8333, 0.1794], ["C", 0.5, 1.0, 0.1794], ["C", 0.6667, 0.3333, 0.1794], ["C", 0.8333, 0.6667, 0.1794], ["C", 0.8333, 0.1667, 0.1794], ["Si", 1.0, 0.5, 0.2209], ["Si", 0.1667, 0.8333, 0.2209], ["Si", 0.0, 0.0, 0.2209], ["Si", 0.1667, 0.3333, 0.2209], ["Si", 0.3333, 0.6667, 0.2209], ["Si", 0.3333, 0.1667, 0.2209], ["Si", 0.5, 0.5, 0.2209], ["Si", 0.6667, 0.8333, 0.2209], ["Si", 0.5, 1.0, 0.2209], ["Si", 0.6667, 0.3333, 0.2209], ["Si", 0.8333, 0.6667, 0.2209], ["Si", 0.8333, 0.1667, 0.2209], ["C", 0.1667, 0.6667, 0.2348], ["C", 0.3333, 0.0, 0.2348], ["C", 0.1667, 0.1667, 0.2348], ["C", 0.3333, 0.5, 0.2348], ["C", 0.5, 0.8333, 0.2348], ["C", 0.5, 0.3333, 0.2348], ["C", 0.6667, 0.6667, 0.2348], ["C", 0.8333, 0.0, 0.2348], ["C", 0.6667, 0.1667, 0.2348], ["C", 0.8333, 0.5, 0.2348], ["C", 0.0, 0.8333, 0.2348], ["C", 0.0, 0.3333, 0.2348], ["H", 0.1667, 0.6667, 0.2582], ["H", 0.3333, 0.0, 0.2582], ["H", 0.1667, 0.1667, 0.2582], ["H", 0.3333, 0.5, 0.2582], ["H", 0.5, 0.8333, 0.2582], ["H", 0.5, 0.3333, 0.2582], ["H", 0.6667, 0.6667, 0.2582], ["H", 0.8333, 0.0, 0.2582], ["H", 0.6667, 0.1667, 0.2582], ["H", 0.8333, 0.5, 0.2582], ["H", 0.0, 0.8333, 0.2582], ["H", 0.0, 0.3333, 0.2582], ["O", 0.3087, 0.4872, 0.9113], ["Sn", 0.6377, 0.283, 0.7866], ["Sn", 0.5368, 0.8043, 0.7167], ["O", 0.7032, 0.2655, 0.9026], ["Sn", 0.3439, 0.4724, 0.7637], ["O", 0.2801, 0.3512, 0.8081], ["O", 0.68, 0.3464, 0.9631], ["O", 0.6919, 0.8069, 0.7425], ["O", 0.4996, 0.6652, 0.6838], ["O", 0.3779, 0.9023, 0.7942], ["O", 0.4652, 0.9551, 0.85], ["O", 0.7599, 0.4934, 0.7951], ["O", 0.9056, 0.5163, 0.8524], ["O", 0.1471, 0.0309, 0.9153], ["O", 0.3224, 0.1454, 0.6382], ["O", 0.9936, 0.6431, 0.6876], ["Sn", 0.7217, 0.3317, 0.8632], ["O", 0.3267, 0.8324, 0.688], ["Sn", 0.8923, 0.6591, 0.8202], ["O", 0.2565, 0.5661, 0.7934], ["O", 0.9869, 0.9816, 0.9642], ["O", 0.1531, 0.4014, 0.7388], ["O", 0.9469, 0.676, 0.9109], ["Sn", 0.3785, 0.8675, 0.9398], ["Sn", 0.3374, 0.5334, 0.8318], ["O", 0.1741, 0.5233, 0.6863], ["O", 0.003, 0.4965, 0.964], ["Sn", 0.0523, 0.6139, 0.8858], ["Sn", 0.8202, 0.1398, 0.6826], ["O", 0.8469, 0.6441, 0.7336], ["O", 0.8647, 0.15, 0.7275], ["Sn", 0.6838, 0.5937, 0.7605], ["O", 0.6856, 0.1409, 0.7703], ["O", 0.5232, 0.5596, 0.789], ["Sn", 0.2453, 0.7278, 0.7736], ["O", 0.835, 0.8364, 0.6869], ["Sn", 0.7058, 0.7761, 0.8755], ["O", 0.5768, 0.5721, 0.9007], ["Sn", 0.6554, 0.6738, 0.9423], ["O", 0.5779, 0.3732, 0.8484], ["Sn", 0.6543, 0.0022, 0.8321], ["O", 0.3875, 0.0292, 0.9165], ["O", 0.909, 0.3866, 0.7566], ["O", 0.1713, 0.8365, 0.9625], ["Sn", 0.4795, 0.3415, 0.7138], ["O", 0.3299, 0.1586, 0.9618], ["Sn", 0.376, 0.0195, 0.6693], ["O", 0.2253, 0.69, 0.9144], ["Sn", 0.9777, 0.8169, 0.7108], ["O", 0.9977, 0.5199, 0.6372], ["O", 0.8384, 0.1675, 0.6396], ["Sn", 0.0042, 0.8519, 0.9355], ["O", 0.0019, 0.0025, 0.6361], ["O", 0.4418, 0.1777, 0.8014], ["O", 0.5045, 0.5061, 0.9634], ["O", 0.0034, 0.9751, 0.7422], ["Si", 0.8499, 0.2156, 0.7588], ["O", 0.6739, 0.8274, 0.6366], ["O", 0.8304, 0.6809, 0.9635], ["O", 0.1152, 0.6857, 0.7404], ["Sn", 0.3765, 0.7722, 0.877], ["Sn", 0.032, 0.4923, 0.7214], ["O", 0.8367, 0.1819, 0.9628], ["Sn", 0.8135, 0.474, 0.6644], ["O", 0.4962, 0.0075, 0.6375], ["O", 0.1833, 0.8398, 0.6367], ["O", 0.864, 0.3507, 0.6916], ["O", 0.2933, 0.262, 0.7452], ["Sn", 0.1718, 0.6828, 0.6624], ["O", 0.5172, 0.0069, 0.9667], ["Sn", 0.8243, 0.3294, 0.939], ["O", 0.6455, 0.8233, 0.9651], ["Sn", 0.3764, 0.2641, 0.8323], ["O", 0.2248, 0.0668, 0.8416], ["O", 0.3943, 0.2813, 0.9093], ["O", 0.4969, 0.5181, 0.6372], ["O", 0.0994, 0.7495, 0.8069], ["O", 0.6079, 0.3692, 0.7494], ["Si", 0.3131, 0.1235, 0.9265], ["O", 0.6779, 0.9066, 0.799], ["O", 0.7207, 0.2161, 0.828], ["O", 0.3161, 0.3223, 0.6852], ["Sn", 0.2744, 0.9231, 0.8289], ["O", 0.8426, 0.763, 0.7879], ["Sn", 0.68, 0.6836, 0.6631], ["O", 0.0002, 0.4246, 0.91], ["O", 0.6569, 0.497, 0.6848], ["O", 0.5012, 0.5271, 0.7313], ["O", 0.6261, 0.984, 0.6934], ["O", 0.6764, 0.3281, 0.6371], ["Sn", 0.1549, 0.1391, 0.6618], ["O", 0.5083, 0.8356, 0.9102], ["O", 0.0255, 0.169, 0.6889], ["O", 0.1659, 0.3447, 0.9639], ["Sn", 0.0874, 0.1873, 0.7326], ["O", 0.2007, 0.8064, 0.8664], ["O", 0.2201, 0.5821, 0.8582], ["Sn", 0.8339, 0.9315, 0.7728], ["O", 0.1652, 0.9878, 0.689], ["O", 0.817, 0.6432, 0.6371], ["Si", 0.4071, 0.4295, 0.898], ["O", 0.9493, 0.1558, 0.7762], ["O", 0.309, 0.6413, 0.6364], ["Sn", 0.1767, 0.5011, 0.9393], ["O", 0.3578, 0.4008, 0.8626], ["O", 0.3287, 0.6754, 0.9646], ["O", 0.8347, 0.7393, 0.8516], ["O", 0.8031, 0.8225, 0.9148], ["O", 0.4884, 0.1771, 0.6967], ["O", 0.1828, 0.3266, 0.6371], ["Sn", 0.3268, 0.4944, 0.6643], ["O", 0.3827, 0.6993, 0.7454], ["O", 0.5085, 0.7119, 0.8515], ["O", 0.7587, 0.9761, 0.8641]]}, "definitions": "The barrier for holes is the channel's valence edge less the insulator's, and that for electrons is the insulator's conduction edge less the channel's. By our own rule, the glass's valence edge passes over one filled level for every 20 anions, which in oxides usually puts it 0.2 to 0.7 eV under the highest, and with nitrogen can put it further. Its conduction edge passes over up to as many empty levels that are spread over fewer than ten atoms.", "run_times": ["r²SCAN and HSE06 on the channel's crystal (8 atoms): 8 s on 16 vCPUs (Intel Xeon).", "melt, quench and vibrations of the glass with PET-MAD, 6 runs (111 atoms): 1,186 to 2,713 s each on 4 vCPUs (AMD EPYC, Intel Xeon).", "r²SCAN relaxation of the glass in the DFT code, 6 runs (111 atoms): 157 to 743 s each on 16 vCPUs (AMD EPYC, Intel Xeon).", "levels of the glass in the DFT code, once with HSE06 and twice with dielectric-dependent PBE0, 6 runs (111 atoms): 330 to 728 s each on 16 vCPUs (AMD EPYC, Intel Xeon).", "melt and quench of the insulator on the channel with PET-MAD, 10 runs (282 atoms): 537 to 2,251 s each on 16 vCPUs (AMD EPYC, Intel Xeon).", "r²SCAN relaxation of the stack in the DFT code, 10 runs (378 atoms): 231 to 531 s each on 16 vCPUs (Intel Xeon)."]}